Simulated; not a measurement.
{"formula": "Ca4AgAl", "space_group": "P4/mmm", "property": "optical response and colour of a metal", "method": {"name": "r²SCAN", "program": "dft", "known_error": "In our tests on 21 metals, its reflectance near 633 nm missed the measured one by 4 percentage points in the median, but by 19 to 28 in copper, TiN and AuAl₂, and in an earlier test by 38 in VN."}, "notes": ["The spectrum is that of independent particles, without local fields or spin–orbit coupling. The free electrons' damping isn't calculated, but taken as 0.1 eV. The transitions between bands are smeared by 0.1 eV, and their lifetimes, which would smooth peaks and dips, are left out.", "A reflectance is a flat surface's at normal incidence, and the colour is that of its mirror reflection in daylight. They and ε are means over polarisations. The film is free-standing and has that mean ε, and the sunlight is AM1.5G. The sphere is far smaller than the wavelength, and a value for a range is a mean over photon energy. The dip is the lowest clear local minimum from 390 to 750 nm, and its place is only rough.", "The lowest plasmon is taken as the first energy at which ε₁ rises through zero with an ε₂ under 2, or under 5 if that zero is sharp. The strongest peak of energy loss can lie far higher. Over 8 eV ε₁ often grazes zero, so the plasmon can be many eV wide, and another zero could have counted. Its energy hasn't been tested against measurement."], "values": {"unscreened_plasma_energy_of_free_electrons_eV": 4.27, "least_unscreened_plasma_energy_over_polarisations_eV": 4.19, "polarisation_of_plasmon_and_onset": "none, as they are those of the mean ε", "lowest_plasmon_eV": 10.12, "interband_onset_eV": null, "reflectance_percent": {"450 nm": 42, "550 nm": 69, "633 nm": 72, "650 nm": 73}, "permittivity_at_633_nm": {"ε1": -9.1, "ε2": 6.4}, "dip_in_reflectance": {"wavelength_nm": 440, "reflectance_percent": 40}, "interband_ε2": {"0.5 eV": 55, "0.75 eV": 27, "1 eV": 20, "1.25 eV": 22, "1.5 eV": 13, "2 eV": 5.9, "3 eV": 4.4, "5 eV": 2.7}, "plasmonic_quality_−ε1/ε2_at_633_nm": 1.4, "colour_CIELAB": {"L*": 86, "a*": -5, "b*": 20, "C*": 21}, "sunlight_absorbed_by_an_opaque_piece_percent": 30, "daylight_through_a_10_nm_film_percent": 56, "width_of_hyperbolic_range_eV": 0.0, "absorption_of_a_small_sphere_in_water_um2_per_um3": {"400 to 700 nm": 49, "700 to 1350 nm": 5.3}, "mean_interband_ε2_from_800_to_2500_nm": 25}, "structure": {"cell": {"a": 3.707, "c": 13.562}, "sites": [["Ca", "2g", 0, 0, 0.3619], ["Ca", "2h", 0.5, 0.5, 0.1331], ["Ag", "1a", 0, 0, 0], ["Al", "1d", 0.5, 0.5, 0.5]], "relaxed_in": "r²SCAN", "starting_structure": "a calculated one from the Alexandria database"}, "ground_state": {"method": "r²SCAN", "program": "dft", "energy_above_hull_meV_per_atom": 52, "magnetic_order": "none"}, "notes_on_the_results": {"notes": ["The free electrons' plasma energy is 4.27 eV (4.2 across c and 4.4 along c). With the transitions between bands, the lowest plasmon lies at 10.12 eV, where the mean ε₁ rises through zero and ε₂, with the free electrons' part, is 0.30. By axis, the lowest plasmons are: none under 8 eV across c and 4.98 eV (a zero at 3.72 eV is too damped) along c.", "Up to 8 eV, the mean ε₂ of the transitions between bands has a local peak of 4.6 at 2.9 eV. It is already over 1 at 0.3 eV, the lowest energy that is looked at, so no onset is given. A clear window, in which it stays under 1 just above the plasmon, is looked for only where the plasmon lies under 5 eV.", "At 633 nm, depending on the polarisation, it reflects 70% across c and 76% along c, a contrast of 6 points.", "Between 0.5 and 5 eV, a small sphere of it in water absorbs with its most prominent peak at 2.58 eV, where its cross-section for each volume is 83 μm² per μm³ and ε is −2.9 + 2.2i for the polarisation that absorbs most. The sphere's plasmon needs ε₁ near −3.5 and a small ε₂.", "From 4.99 eV to 5.43 eV, ε₁ is negative for one polarisation and positive for another, and that is the widest of several such stretches. But to count as hyperbolic it has to be larger in size than ε₂ in both, and no such range is 0.05 eV wide. Within that stretch it comes nearest at 5.24 eV, where ε is −0.74 + 2.5i across c and 0.80 + 3.0i along c."]}, "run_times": {"this_property": ["r²SCAN single point with independent-particle optics (6 atoms, 324 k-points, 162-point k-mesh for the optics, 104 bands, k·p interpolation between the k-points): 51 s on 4 vCPUs (AMD EPYC)."]}}